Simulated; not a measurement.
{"material": "amorphous Ge₃₁Se₄₄Te₂₅", "family": "selector and phase-change alloys", "design": {"base": "Se", "second": "Ge", "second_percent": 31, "third": "Te", "third_percent": 25, "fourth": null, "fourth_percent": 0}, "nominal_atomic_percent": {"Ge": 31.0, "Se": 44.0, "Te": 25.0}, "method": "One cell of this glass, which learned potentials quenched from the melt and DFT then relaxed. One cell's values scatter about the glass's. The melts were cooled under a load, which was chosen to bring six trial glasses near their measured densities. So fast a quench leaves more disorder than a real glass has, and the composition may really crystallise or unmix. VASP then calculated the cells in r²SCAN+rVV10 at one k-point, without spin. A cell counts as relaxed if no force is over 0.15 eV/Å. A learned potential proposes how the ions follow a strain or a field, and directions in which it slides are pinned. That can leave one cell's modulus a fifth too high. The moduli are Voigt's averages, an upper bound. Neighbours are counted within 0.4 Å of the sum of their covalent radii but not across four-membered rings, and their means are over the atoms. The mean bond length averages each kind of bond's median. The formation energy is from the elements' crystals and molecules, whose runs had their own cutoff and k-meshes, with no correction. The electrons' responses are plain r²SCAN's. The spectrum is of independent electrons on a finer mesh, with the empty bands raised by HSE06's shift. Tauc's line is fitted where α is 100,000 to 400,000 per cm. The index is at 1550 nm, from that spectrum alone. The index leaves out the defects' absorption, below the Tauc gap or under 0.25 eV in r²SCAN. A nearly gapless cell's index can be a fifth from the others'.", "check_against_measurements": {"summary": "Against measurements on chalcogenide films and glasses, this method's mean error, and its root-mean-square error in a change, were: density 3% low and 4% (32 cases, and 1 with no value); Young's modulus 14% low and 20% (32 cases); index 7% high and 11% (18 cases); dielectric constant κ 4% high and 24% (8 cases, and 2 with no value); Tauc gap 22% low and 29% (27 cases). Over amorphous materials of all sorts, they were 1% high and 2% for 50 bond lengths, and 1% high and 13% for 53 coordination numbers. Between like materials the Tauc gap did no better than predicting no change. There were too few cases to judge dielectric constant κ. No formation energy or thermal conductivity was compared.", "properties": {"density": {"bar": "met", "least_change_taken_as_resolved": "10%"}, "Young's modulus": {"bar": "missed, with an error in a change of 20%, against a bar of 13% and 44% for predicting no change", "least_change_taken_as_resolved": "22%"}, "refractive index": {"bar": "missed, with an error in a change of 11%, against a bar of 3.5% and 22% for predicting no change", "least_change_taken_as_resolved": "13%"}, "mean bond length": {"bar": "missed, with an error in a change of 2.7% among films, against a bar of 2% and 22% for predicting no change", "least_change_taken_as_resolved": "4%"}, "mean coordination number": {"bar": "missed, with an error in a change of 13% (15% among films), against a bar of 10% and 69% for predicting no change", "least_change_taken_as_resolved": "17%"}}, "failed": {"Tauc gap, between like materials": "an error in a change of 29%, against a bar of 9% and 24% for predicting no change"}}, "atoms_in_the_cell": {"Ge": 31, "Se": 44, "Te": 25}, "density_g_per_cm3": 4.546, "youngs_modulus_gpa": 19.751, "mean_coordination": 2.62, "mean_bond_length_angstrom": 2.473, "formation_energy_ev_per_atom": -0.106, "static_dielectric_constant": 11.649, "refractive_index": 2.958, "tauc_gap_ev": 1.095, "bulk_modulus_gpa": 13.83, "shear_modulus_gpa": 7.825, "electronic_dielectric_constant": 8.049, "hse06_gap_between_levels_at_gamma_ev": 0.843, "failures": [], "structure_from_the_learned_potential": {"cubic_cell_side_angstrom": 14.728, "positions_angstrom": {"Ge": [[11.254, 9.85, 2.646], [0.934, 3.416, 11.186], [14.364, 5.761, 9.764], [3.131, 0.394, 7.717], [12.451, 3.607, 2.005], [5.535, 14.018, 0.521], [1.699, 12.474, 6.546], [0.056, 1.126, 2.377], [8.406, 11.99, 1.444], [2.983, 1.346, 11.625], [10.881, 11.24, 13.601], [7.087, 5.554, 14.464], [11.573, 1.484, 4.688], [4.107, 7.294, 5.157], [11.068, 12.854, 10.368], [3.365, 9.077, 13.82], [9.264, 11.704, 7.386], [0.148, 8.747, 12.365], [6.141, 8.815, 0.771], [10.259, 3.824, 14.563], [12.782, 13.419, 6.987], [5.233, 12.392, 7.223], [7.891, 2.362, 5.426], [4.543, 9.673, 10.185], [4.26, 3.759, 5.505], [13.674, 8.219, 5.049], [7.19, 5.71, 6.402], [2.758, 14.568, 1.75], [2.142, 10.125, 6.379], [7.736, 9.124, 9.837], [1.116, 5.565, 6.249]], "Se": [[4.334, 1.323, 0.8], [2.149, 11.098, 14.171], [3.703, 13.452, 5.62], [5.428, 4.504, 7.424], [4.096, 12.617, 1.87], [1.998, 2.854, 13.218], [13.789, 5.307, 7.488], [11.41, 1.927, 0.658], [9.189, 13.378, 9.051], [2.226, 7.555, 12.392], [4.132, 5.381, 3.749], [12.735, 0.113, 3.086], [9.322, 0.888, 4.161], [14.523, 13.18, 5.365], [1.945, 5.246, 10.044], [1.916, 13.156, 8.76], [6.385, 7.837, 5.67], [11.018, 10.614, 11.309], [7.946, 7.329, 1.012], [8.235, 4.587, 4.62], [5.923, 7.632, 9.585], [4.286, 10.118, 7.595], [11.574, 5.516, 0.907], [13.513, 9.921, 3.36], [1.958, 0.802, 3.763], [3.235, 13.854, 12.438], [11.26, 11.833, 6.069], [0.325, 6.444, 4.175], [12.265, 1.046, 6.923], [0.683, 14.404, 0.591], [10.577, 12.122, 2.42], [11.945, 3.779, 4.319], [6.59, 11.139, 10.12], [8.516, 11.256, 13.917], [1.989, 3.341, 6.18], [11.545, 7.259, 5.546], [0.059, 3.414, 1.77], [10.523, 14.381, 12.138], [5.651, 9.5, 13.264], [2.852, 6.933, 7.166], [9.377, 9.42, 8.08], [13.432, 4.114, 11.236], [1.175, 1.35, 10.063], [7.685, 14.257, 1.526]], "Te": [[13.262, 8.001, 10.493], [7.961, 3.465, 0.959], [3.007, 9.402, 4.05], [5.462, 14.365, 8.926], [8.937, 6.06, 8.326], [5.506, 1.65, 4.607], [7.822, 5.603, 11.869], [9.719, 8.595, 4.298], [8.288, 1.974, 7.973], [4.91, 2.571, 10.412], [10.376, 3.732, 7.96], [10.127, 4.039, 11.976], [3.839, 7.606, 1.215], [5.722, 13.513, 12.707], [12.138, 13.494, 13.864], [7.372, 12.291, 5.695], [13.503, 13.114, 9.463], [6.12, 2.795, 12.874], [0.821, 11.218, 11.987], [9.171, 8.098, 11.787], [14.561, 9.264, 7.249], [4.614, 4.981, 14.051], [6.786, 10.419, 2.762], [11.431, 8.865, 0.024], [14.141, 8.446, 0.157]]}}, "structure_relaxed_by_dft": {"cubic_cell_side_angstrom": 14.823, "positions_angstrom": {"Ge": [[11.03, 9.362, 2.638], [1.05, 3.348, 11.342], [14.512, 5.725, 9.93], [3.173, 0.426, 7.686], [12.628, 3.654, 1.965], [5.604, 14.037, 0.608], [1.663, 12.59, 6.514], [0.014, 1.096, 2.471], [8.51, 11.955, 1.373], [3.155, 1.295, 11.831], [10.9, 11.114, 13.537], [7.278, 5.623, 14.619], [11.555, 1.58, 4.665], [4.004, 7.31, 5.225], [11.144, 13.018, 10.433], [3.442, 8.992, 13.804], [9.291, 11.837, 7.462], [0.233, 8.847, 12.426], [6.194, 8.838, 0.749], [10.597, 3.965, 14.516], [12.759, 13.598, 7.007], [5.237, 12.519, 7.23], [7.857, 2.423, 5.417], [4.502, 9.887, 10.254], [4.172, 3.784, 5.577], [13.672, 8.318, 5.203], [7.098, 5.76, 6.405], [2.758, 14.655, 1.735], [2.131, 10.228, 6.387], [7.675, 9.312, 9.964], [1.064, 5.59, 6.356]], "Se": [[4.396, 1.274, 0.79], [2.246, 11.054, 14.093], [3.713, 13.59, 5.617], [5.38, 4.515, 7.477], [4.066, 12.682, 1.893], [2.145, 2.838, 13.389], [13.883, 5.321, 7.659], [11.695, 2.009, 0.487], [9.278, 13.556, 9.107], [2.28, 7.535, 12.363], [3.973, 5.39, 3.815], [12.712, 0.171, 3.062], [9.301, 0.957, 4.147], [14.562, 13.382, 5.406], [2.0, 5.156, 10.115], [1.95, 13.266, 8.726], [6.288, 7.86, 5.627], [11.049, 10.738, 11.18], [8.068, 7.436, 1.063], [8.138, 4.652, 4.601], [5.864, 7.818, 9.699], [4.271, 10.228, 7.623], [11.937, 5.612, 0.815], [13.365, 9.872, 3.464], [1.974, 0.768, 3.781], [3.359, 13.881, 12.583], [11.301, 11.855, 6.165], [0.189, 6.5, 4.335], [12.272, 1.18, 6.891], [0.641, 14.54, 0.624], [10.567, 11.871, 2.457], [11.849, 3.879, 4.196], [6.555, 11.358, 10.21], [8.528, 11.38, 13.877], [1.921, 3.342, 6.299], [11.599, 7.388, 5.97], [0.147, 3.414, 2.032], [10.761, 14.427, 12.338], [5.748, 9.309, 13.271], [2.806, 6.967, 7.272], [9.269, 9.555, 8.182], [13.627, 4.026, 11.399], [1.352, 1.261, 10.256], [7.754, 14.224, 1.595]], "Te": [[13.349, 7.92, 10.686], [8.342, 3.551, 0.899], [2.958, 9.424, 4.059], [5.492, 14.494, 8.942], [8.838, 6.124, 8.315], [5.444, 1.699, 4.644], [7.89, 5.671, 11.969], [9.866, 9.024, 5.079], [8.295, 2.062, 7.959], [5.066, 2.555, 10.627], [10.368, 3.845, 7.82], [10.308, 4.278, 11.937], [3.895, 7.625, 1.186], [5.823, 13.397, 12.922], [12.345, 13.241, 13.912], [7.4, 12.402, 5.747], [13.542, 13.328, 9.49], [6.406, 2.789, 13.064], [1.094, 11.227, 11.813], [9.241, 8.148, 11.752], [14.706, 9.374, 7.378], [4.811, 4.921, 14.219], [6.688, 10.536, 2.633], [11.606, 8.703, 14.282], [14.211, 9.111, 0.103]]}}, "run_times": ["melt and quench on a learned NEP in LAMMPS, and an anneal on PET-MAD-S 1.6, 6 runs (100 atoms): 1,242 to 1,302 s each on 4 vCPUs (AMD EPYC).", "r²SCAN+rVV10 relaxation in VASP, 6 runs (100 atoms): 890 to 2,050 s each on 16 vCPUs (AMD EPYC, Intel Xeon).", "r²SCAN response to a field in VASP, 4 runs (100 atoms): 1,478 to 4,305 s each on 16 vCPUs (AMD EPYC, Intel Xeon).", "r²SCAN+rVV10 force constants in VASP, 4 runs (100 atoms): 478 to 943 s each on 16 vCPUs (AMD EPYC, Intel Xeon).", "r²SCAN+rVV10 elastic constants in VASP, 6 runs (100 atoms): 647 to 2,067 s each on 16 vCPUs (AMD EPYC, Intel Xeon).", "HSE06 levels in VASP, 4 runs (100 atoms): 209 to 350 s each on 16 vCPUs (AMD EPYC).", "r²SCAN optical spectrum in VASP, 4 runs (100 atoms): 425 to 1,311 s each on 16 vCPUs (AMD EPYC, Intel Xeon)."]}